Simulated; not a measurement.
{"formula": "SrBi2Ta2O9", "space_group": "Cmc2_1", "property": "a dopant's or impurity's charge states, levels and formation energy", "of": {"defect": "P on Bi's site"}, "series": ["Guests on Bi's site in SrBi2Ta2O9 (Cmc2_1)", "P on Bi's site in different crystals"], "results": {"r²SCAN": {"method": {"name": "r²SCAN supercell at one k-point, searched from several starting structures in PBEsol, corrected for its size, and set against HSE06's band edges, with the energies of the states that are stable or nearly so from a larger supercell of 252 atoms", "program": "VASP 6.6.1 for the supercells and the alignment of the band edges, and our DFT code for the host's permittivities, gap in HSE06 and competing phases, with our own scripts for the search, the relaxations and the size correction", "known_error": "As it's run here, against 16 measured levels of s and p elements on a site (12 in Si or Ge), this method was 0.09 eV off on average, or 7% of the gap (34% at worst), where guessing mid-gap is 31% off. That passed our mark. It gave no value for 2 more. The tests of the method as it's run here weren't blind: the calculation, and our rules for which values count, were refined after results on those cases had been seen, though nothing was fitted to them. Formation energies were checked only for 8 interstitial 3d metals in Si, and were 0.43 eV (16%) from measured ones on average, and mostly too low.", "formation_energies": "They are VASP's, all lowered by 0.16 eV, which is our DFT code's difference from it on single points at a charge of +2, each with its own elements. That is because VASP's PAW files here are lighter."}, "values": {"host_band_gap_in_HSE06_eV": 3.77, "stable_charges": [2, 0], "further_charges_may_be_stable": true, "transition_levels": [{"charges": "+2/0", "above_valence_band_eV": 2.84, "below_conduction_band_eV": 0.92}], "formation_energy_with_fermi_level_at_valence_band_top_eV": {"+2": -2.24, "+1": 0.62, "0": 3.45}, "formation_energy_with_fermi_level_in_mid_gap_eV": 1.53, "growth_for_these_energies": {"favours_the_defect": "most", "chemical_potentials_from_elements_at_0_K_eV": {"P": -3.95, "Bi": 0.0}, "in_equilibrium_with": ["elemental Bi", "solid BiTaO₄ from the Materials Project", "solid Sr₃(PO₄)₂ from the Materials Project", "solid SrTa₂O₆ from the Materials Project"]}, "capture_of_a_carrier": {"charge_before": 0, "captures": "hole", "zero_phonon_line_eV": 2.83, "relaxation_energy_eV": 1.06, "mean_phonon_energy_meV": 39, "huang_rhys_factor": null, "classical_barrier_to_nonradiative_capture_eV": 0.73, "emission_peak_if_radiative_eV": 1.77, "emission_width_at_300_K_eV": 0.6}}, "bader_charges": {"method": "Bader's partition of r²SCAN's density in our DFT code, on VASP's structures and spins, in units of e. They are usually much smaller than formal charges.", "by_the_cell's_charge": {"+2": {"guest": 3.88, "atom_that_it_replaces": 1.98, "nearest_neighbours": [{"element": "O", "count": 4, "mean_charge": -1.51, "in_the_perfect_crystal": -1.23}]}, "0": {"guest": 3.88, "atom_that_it_replaces": 1.98, "nearest_neighbours": [{"element": "O", "count": 4, "mean_charge": -1.52, "in_the_perfect_crystal": -1.23}]}}}, "second_code": {"method": "Our DFT code repeated the stable states in r²SCAN as single points on VASP's structures and spins, with its own PAW files and its own energies of the elements. It then searched each for a lower electronic state, with the spin free and the atoms held. The structures, the band edges, any change in a larger supercell and any hydrogen-like estimate are taken from the first calculation, so those aren't checked.", "levels_above_valence_band": {"(+2/0)": {"VASP_eV": 2.84, "dft_eV": 2.86, "difference_as_percent_of_the_gap": 0.5}}, "formation_energy_from_the_elements_in_mid_gap": {"VASP_eV": -2.26, "dft_eV": -2.42, "difference_as_percent": -7.1}, "search_by_charge": {"+2": "It found no state more than 0.05 eV lower.", "0": "It found no state more than 0.05 eV lower."}}}, "HSE06": {"method": {"name": "HSE06 supercell at one k-point, with the atoms relaxed from where r²SCAN left them after a search in PBEsol, and corrected for its size, with r²SCAN's changes of energy in a larger supercell of 252 atoms", "program": "Our DFT code, after the semilocal runs in VASP 6.6.1, with our own scripts for the search, the relaxations and the size correction", "known_error": "As it's run here, against 18 measured levels of s and p elements on a site (13 in Si or Ge), this method was 0.08 eV off on average, or 9% of the gap (36% at worst), and mostly too high, where guessing mid-gap is 32% off. That passed our mark. The tests of the method as it's run here weren't blind: the calculation, and our rules for which values count, were refined after results on those cases had been seen, though nothing was fitted to them."}, "values": {"host_band_gap_eV": 3.76, "stable_charges": [2, 0], "further_charges_may_be_stable": true, "transition_levels": [{"charges": "+2/0", "above_valence_band_eV": 2.91, "below_conduction_band_eV": 0.85}]}}, "DD-RSH-CAM": {"method": {"name": "DD-RSH-CAM supercell at one k-point, with the atoms relaxed from where r²SCAN left them after a search in PBEsol, and corrected for its size, with r²SCAN's changes of energy in a larger supercell of 252 atoms", "program": "Our DFT code, after the semilocal runs in VASP 6.6.1, with our own scripts for the search, the relaxations and the size correction", "known_error": "As it's run here, against 16 measured levels of s and p elements on a site (13 in Si or Ge), this method was 0.10 eV off on average, or 10% of the gap (42% at worst), and mostly too high, where guessing mid-gap is 31% off. That passed our mark. It gave no value for 2 more. The tests of the method as it's run here weren't blind: the calculation, and our rules for which values count, were refined after results on those cases had been seen, though nothing was fitted to them."}, "values": {"host_band_gap_eV": 4.43, "stable_charges": [2, 0], "further_charges_may_be_stable": true, "transition_levels": [{"charges": "+2/0", "above_valence_band_eV": 3.37, "below_conduction_band_eV": 1.06}]}}}, "agreement": "The functionals r²SCAN, HSE06 and DD-RSH-CAM agree that this defect can turn positive (a donor level), and that it is stable at a charge of +2 and 0. A level counts here however deep it is, and needn't dope the crystal. Further charges may be stable in each. The one level that can be compared is (+2/0): r²SCAN, HSE06 and DD-RSH-CAM put it 75%, 77% and 76% of the way up their gaps, and differ by 2% of the gap. These results aren't independent: the hybrids start from r²SCAN's structures and spins, or from each other's, and try no other charge, and r²SCAN takes HSE06's band edges.", "formation_energy_from_the_elements_in_mid_gap": {"about": "The guest comes from its element at 0 K, and any atom that it replaces returns to its own, so no compound limits their chemical potentials. The Fermi level is in the middle of HSE06's gap, and each method has its own lowest charge there. The elements have r²SCAN's structures and magnetic orders in each method, but for weak moments and moves worth under 0.05 eV, and any change that r²SCAN found in a larger supercell is added in each. Unless it's noted otherwise, the r²SCAN and rev-vdW-DF2 values are VASP's, shifted by our DFT code's difference from it on single points in r²SCAN. The HSE06 value comes from the same code and supercells as its levels, with no dispersion forces. The rev-vdW-DF2 value comes from single points in VASP on r²SCAN's structures and spins, at each charge within 0.5 eV of the lowest in r²SCAN. HSE06's and rev-vdW-DF2's formation energies haven't been checked against measurements.", "r²SCAN": {"program": "VASP, shifted towards our DFT code", "charge": 2, "energy_eV": -2.42}, "HSE06": {"program": "our DFT code", "charge": 2, "energy_eV": -3.11, "by_charge_with_fermi_level_at_valence_band_top_eV": {"+2": -6.87, "0": -1.05}}, "rev-vdW-DF2": {"program": "VASP, shifted towards our DFT code", "charge": 2, "energy_eV": -1.59}, "agreement": {"on_the_sign": "they agree", "spread_eV": 1.52, "spread_as_percent_of_the_mean_size": 64}}, "explaining_quantities": {"about": "These are for the first supercell, and the charges that came out stable, except those whose energy is only an estimate. Each functional relaxes from the last one's structure, and stops once it's predicted to gain under 8 meV more (16 in r²SCAN, after its first step), so distances may be a few hundredths of an Å off its own minimum, or still the last one's. One k-point can split bonds that should be equal, by as much as 6% for a soft centre in a narrow gap, and so a splitting of that size doesn't show a real distortion. A guest's move off its site may be false too. Orbitals are Kohn–Sham ones at the supercell's one k-point, which misses the band edges, and count from that functional's own valence-band top with no correction for the cell's charge, so they aren't transition levels. The nearest atoms needn't all be bonded.", "host_band_edges_on_r²SCAN's_structure_with_the_mean_potentials_aligned": {"r²SCAN": {"valence_band_top_eV": 0.0, "conduction_band_bottom_eV": 2.92}, "HSE06": {"valence_band_top_eV": -0.57, "conduction_band_bottom_eV": 3.2}}, "host_static_permittivity_in_r²SCAN_principal_values": [65.8, 75.7, 85.4], "r²SCAN": {"moments_and_shares": "within VASP's atomic spheres", "nearest_atoms_of_the_replaced_atom_Å": {"O": [2.18, 2.27, 2.32, 2.46, 2.53, 2.61]}, "by_charge": {"+2": {"nearest_atoms_Å": {"O": [1.52, 1.56, 1.56, 1.56, 3.18, 3.3]}, "guest_off_its_site_Å": 0.76, "largest_move_of_a_host_atom_Å": 1.41, "the_cell's_moment_μB": 0, "highest_filled_orbital": {"eV": 0.01, "percent_on_the_guest": 0}, "lowest_empty_orbital": {"eV": 3.27, "percent_on_the_guest": 0}}, "0": {"nearest_atoms_Å": {"O": [1.48, 1.56, 1.57, 1.58, 3.22], "Bi": [3.29]}, "guest_off_its_site_Å": 0.8, "largest_move_of_a_host_atom_Å": 2.3, "the_cell's_moment_μB": 0, "highest_filled_orbital": {"eV": 1.67, "percent_on_the_guest": 0}, "lowest_empty_orbital": {"eV": 3.23, "percent_on_the_guest": 0}}}}, "HSE06": {"moments_and_shares": "Hirshfeld's and Voronoi's, in our DFT code", "nearest_atoms_of_the_replaced_atom_Å": {"O": [2.13, 2.23, 2.31, 2.39, 2.55]}, "by_charge": {"+2": {"nearest_atoms_Å": {"O": [1.53, 1.55, 1.55, 1.56, 3.2]}, "guest_off_its_site_Å": 0.72, "largest_move_of_a_host_atom_Å": 1.39, "the_cell's_moment_μB": 0, "highest_filled_orbital": {"eV": -0.03, "percent_on_the_guest": 0}, "lowest_empty_orbital": {"eV": 4.14, "percent_on_the_guest": 0}}, "0": {"nearest_atoms_Å": {"O": [1.49, 1.55, 1.57, 1.58, 3.23]}, "guest_off_its_site_Å": 0.74, "largest_move_of_a_host_atom_Å": 2.23, "the_cell's_moment_μB": 0, "highest_filled_orbital": {"eV": 1.95, "percent_on_the_guest": 0}, "lowest_empty_orbital": {"eV": 4.11, "percent_on_the_guest": 0}}}}, "DD-RSH-CAM": {"moments_and_shares": "Hirshfeld's and Voronoi's, in our DFT code", "nearest_atoms_of_the_replaced_atom_Å": {"O": [2.11, 2.2, 2.31, 2.34, 2.57]}, "by_charge": {"+2": {"nearest_atoms_Å": {"O": [1.52, 1.53, 1.54, 1.55, 3.26]}, "guest_off_its_site_Å": 0.7, "largest_move_of_a_host_atom_Å": 1.42, "the_cell's_moment_μB": 0, "highest_filled_orbital": {"eV": -0.05, "percent_on_the_guest": 0}, "lowest_empty_orbital": {"eV": 4.83, "percent_on_the_guest": 0}}, "0": {"nearest_atoms_Å": {"O": [1.48, 1.53, 1.56, 1.56, 3.24]}, "guest_off_its_site_Å": 0.71, "largest_move_of_a_host_atom_Å": 2.18, "the_cell's_moment_μB": 0, "highest_filled_orbital": {"eV": 2.17, "percent_on_the_guest": 0}, "lowest_empty_orbital": {"eV": 4.8, "percent_on_the_guest": 0}}}}}, "structure": {"host": {"relaxed_in": "r²SCAN", "relaxed_by": "our DFT code", "cell": {"a": 25.143, "b": 5.553, "c": 5.558}, "sites": [["Sr", "4a", 0, 0.2478, 0], ["Bi", "8b", 0.1999, 0.2819, 0.0875], ["Ta", "8b", 0.0833, 0.2521, 0.4973], ["O", "4a", 0, 0.2068, 0.4833], ["O", "8b", 0.0675, 0.4914, 0.7453], ["O", "8b", 0.0836, 0.0127, 0.2263], ["O", "8b", 0.1567, 0.317, 0.4776], ["O", "8b", 0.2503, 0.0204, 0.2961]], "starting_structure": "a measured one from the Crystallography Open Database"}, "defect_in_r²SCAN": {"supercell_vectors_Å": [[0.0, 0.0, -11.117], [0.0, 11.105, -5.558], [12.571, -2.776, 0.0]], "the_16_nearest_atoms_from_the_guest_by_charge_Å": {"+2": [["O", -0.1, 0.32, -1.48], ["O", -1.3, -0.01, 0.85], ["O", 0.69, -1.36, 0.3], ["O", 0.9, 1.09, 0.66], ["O", -1.49, 2.59, -1.08], ["O", 1.0, -1.98, -2.44], ["Bi", 2.25, -0.49, 2.38], ["Bi", -0.31, 2.41, 2.28], ["O", 3.21, -0.76, -1.3], ["Bi", 2.01, -2.92, -0.75], ["Bi", -0.5, 2.02, -2.99], ["Bi", 2.35, 2.75, -0.52], ["O", 0.93, 0.99, 3.42], ["Ta", -3.32, -0.34, 1.57], ["O", -3.37, -1.69, 0.13], ["O", -3.71, 1.11, 0.23]], "0": [["O", -0.62, 0.06, -1.34], ["O", 0.95, 1.2, 0.32], ["O", 0.86, -1.28, 0.29], ["O", -1.07, 0.03, 1.15], ["O", -1.18, 2.79, -1.09], ["Bi", -0.09, 2.59, 2.03], ["Bi", 2.49, -0.33, 2.14], ["O", 1.23, -1.75, -2.54], ["Ta", -3.13, -0.19, 1.47], ["O", -3.11, -1.55, 0.04], ["Bi", -0.01, 1.79, -3.07], ["O", 1.19, 1.2, 3.13], ["O", -3.4, 1.24, 0.1], ["Bi", 2.26, -2.73, -0.92], ["O", 3.43, -0.51, -1.35], ["O", 1.12, -1.64, 3.15]]}}}, "notes": {"on all the methods": ["Charges from +2 to −2 were calculated, in a supercell of 112 atoms whose images lie 11.1 Å apart. There, at one mean-value k-point, away from Γ, VASP relaxed 68 defect structures with PBEsol, and then, with r²SCAN, the best at each charge that the defect held. A relaxation stops, often at its first step in the second functional, once it is predicted to gain under 4 meV more in the first or 8 meV in the second (16 after its first step), and that gain is counted. One that runs out of steps may have up to 50 meV left. The size correction (after Kumagai and Oba) uses a static permittivity of 66 to 85 by axis. Of the structures in PBEsol, 36 began from random distortions, at charges of +2, +1 and 0. Where PBEsol left other forms near the best there, the lowest few were relaxed in r²SCAN too. That stage, with its finds carried to nearby charges, lowered the first supercell's own state by 0.39 eV at 0.", "An electron that might trap itself beside it wasn't sought.", "Only the nearest neighbours are listed, so longer bonds may be left out.", "Every value leaves out spin–orbit coupling, which in r²SCAN narrows the host's gap by 0.02 eV (1%).", "The host was relaxed with its symmetry kept. On a coarser k-mesh that both codes took, VASP's gap with the supercell's PAW files differs from our DFT code's in HSE06 by −0.061 eV (−1.6%), and in DD-RSH-CAM by −0.062 eV (−1.4%). The conduction-band bottom is set by our DFT code's gap, so depths below it from VASP's cells would change by as much against VASP's own.", "DD-RSH-CAM's share of exact exchange comes from the electronic permittivity in r²SCAN, and wasn't made self-consistent. Fitted to the screening in the random-phase approximation on r²SCAN's bands, its inverse range is 1.40 Å⁻¹.", "The search can still miss a lower structure. In 91 settled defects of a random sample, twelve further random starting structures at each charge that they held lowered the least energy at some Fermi level by over 0.1 eV in 11, in r²SCAN's first supercell. The median of those falls was 0.4 eV (17% of the gap), and the largest 1.9 eV. Counting unstable charges too, 27 of 424 states fell by over 0.1 eV. This record's values include no such further random structures.", "At a charge of 0, the stage with random starts replaced the search's earlier state, for a gain of under 0.5 eV. That earlier state didn't go on to any larger supercell or hybrid, where it could be the lower. ", "To scale any error here, 0.1 eV is 2.7% of this crystal's gap in HSE06. The tests and other runs of ours that the methods' notes cite mostly used earlier builds of the programs."], "on r²SCAN": ["Aligned by the mean electrostatic potential, HSE06's valence-band top lies 0.57 eV below r²SCAN's, and its conduction-band bottom 0.28 eV above r²SCAN's, whose gap is 2.92 eV with the supercell's settings. Unless it is said below, a deep level stays put while those edges move, so its depth changes by that edge's shift.", "With r²SCAN, VASP also relaxed the states that are stable or nearly so in a larger supercell, of 252 atoms whose images lie 15.1 Å apart, and corrected them likewise. That changed their energies by −0.02 eV at +2, +0.01 eV at +1, −0.02 eV at +1 with the hole trapped and +0.03 eV at 0. The results include those changes, while the structures and the relaxation that follows a capture are the first cell's. Any other charge takes the change of the nearest one that was repeated without a trapped carrier. Counting from the valence-band top, the first cell alone gave (+2/0) at 2.82 eV.", "The level (+2/0) takes more than one electron at once, but there the charge +1 lies 0.01 eV higher, so near that a negative U isn't shown.", "At a charge of 0, it has 4 O at 1.48 to 1.58 Å, where Bi had 5 O at 2.16 to 2.55 Å (of which 1 O is now 3.22 Å away), and lies 0.8 Å off the site, and one O atom has moved 2.3 Å towards the defect's site. At a charge of +2, it has 4 O at 1.52 to 1.56 Å, where Bi had 5 O at 2.16 to 2.55 Å (of which 1 O is now 3.18 Å away), and lies 0.8 Å off the site, and one O atom has moved 1.4 Å towards the defect's site.", "At a charge of 0 the defect can capture a hole from the valence-band top, which frees 2.83 eV. The atoms then move, by 8.1 amu^½ Å in mass-weighted distance, and give 1.06 eV to phonons, so the emission peaks at 1.77 eV. Of that relaxation, 0.28 eV is the correction for the cell's size, mostly for the ions' polarisation beyond it. The motion and its forces are only those within the cell. By the forces that set off that motion, the phonons' mean energy is 39 meV. That makes the band 0.48 eV wide at half its height in the cold, and 0.60 eV at 300 K. The two states' parabolas cross 0.73 eV up, which is the classical barrier to capture without light. Any error in HSE06's gap passes into these energies. This capture is at the level (+1/0), 2.83 eV above the valence-band top and 0.93 eV below the conduction-band bottom. That isn't among the levels above, since the state at a charge of +1 misses being stable by 0.01 eV where it comes nearest. In that state, with one unpaired electron and 64% of the atoms' spin on one Bi, it has 4 O at 1.48 to 1.57 Å, where Bi had 5 O at 2.16 to 2.55 Å (of which 1 O is now 3.26 Å away), and lies 0.8 Å off the site, and one O atom has moved 2.2 Å towards the defect's site. Stiff modes rule the phonons' mean energy, and far softer ones the atoms' motion, so that Huang–Rhys factor can't be trusted. The hole is taken from its band's edge, though by this method it first traps itself in this crystal, by 0.61 eV, which would lower the zero-phonon line by as much. In our tests of an earlier version of this method in GaN, emission peaks were 0.15 to 0.9 eV too low, or 4 to 26% of its gap.", "O₂ is taken as no richer than at 1000 K and 1 bar, and all else is at 0 K. With the Fermi level less than 1.12 eV above the valence-band top its energy is below zero, so it would form until it had pushed the Fermi level back.", "In such a compound of Bi and Ta, HSE06's gap may be too wide as well as too narrow, and the levels' depths err with it. The edges' error also passes into the formation energies of charged states, and of those with a shallow or localised carrier.", "The chemical potentials rest on energies at 0 K in r²SCAN, by our DFT code, of the elements, the host and any competing phases, each relaxed within its symmetry and searched for lower magnetic states in small cells. Those phases were picked from lists of known and predicted crystals by earlier calculations and learned potentials' estimates, so one may have been missed. Unmeasured cells that seem to be only the host with a little of the guest weren't counted.", "Between the charges +2 and 0 this P's Bader charge changes by only 0.01 e, so the carriers that make that difference probably lie mostly on the host's atoms."], "on HSE06": ["Our DFT code then relaxed the perfect cell and four of the defect's structures in HSE06, on the same lattice. The perfect cell's atoms moved by up to 0.07 Å, which gained 0.29 eV, and the defect's structures were given the same moves beforehand. The valence-band top and the gap of 3.76 eV are HSE06's by our DFT code for the crystal's own cell, whose atoms were relaxed likewise, but on a k-mesh and with its symmetry kept. That narrowed the gap by 0.01 eV.", "At each structure's end our DFT code searched for a lower electronic state, with the net spin free. The atoms were held in that search, so it can miss a state that is lower only once they have moved. For the states that count it found none more than 0.03 eV lower.", "With r²SCAN, VASP also relaxed the states that are stable or nearly so in a larger supercell, of 252 atoms whose images lie 15.1 Å apart, and corrected them likewise. That changed their energies by −0.02 eV at +2, +0.01 eV at +1 and +0.03 eV at 0. HSE06 wasn't run in that cell, and its energies at those charges are given the same changes. Any other charge takes the change of the nearest one that was repeated without a trapped carrier. Where its own hole is spread and not trapped, that state takes the change of the one without it.", "As the Fermi level rises through the gap, the defect's charge goes from +2 to 0. (+2/0) lies 2.91 eV above the valence-band top and 0.85 eV below the conduction-band bottom. It takes more than one electron at once, but there the charge +1 lies 0.08 eV higher, so near that a negative U isn't shown. No negative state was found to be stable in the gap.", "Counting from the valence-band top, the study from r²SCAN's energies, in HSE06's gap of 3.77 eV on r²SCAN's structure, has (+2/0) at 2.84 eV.", "At a charge of 0, it has 4 O at 1.49 to 1.58 Å, where Bi had 5 O at 2.12 to 2.57 Å (of which 1 O is now 3.23 Å away), and lies 0.7 Å off the site, and one O atom has moved 2.2 Å towards the defect's site. At a charge of +2, it has 4 O at 1.53 to 1.56 Å, where Bi had 5 O at 2.12 to 2.57 Å (of which 1 O is now 3.20 Å away), and lies 0.7 Å off the site, and one O atom has moved 1.4 Å towards the defect's site.", "The defect's own relaxation in HSE06 gained 0.22 eV at +2, 0.33 eV at +1 and 0.27 eV at 0.", "The following capture's numbers are only for information, and aren't settled, since one of its two states isn't counted as stable. At a charge of 0 the defect can capture a hole from the valence-band top, which frees 2.83 eV. The atoms then move, by 9.2 amu^½ Å in mass-weighted distance, and give 1.14 eV to phonons, so the emission peaks at 1.68 eV. Of that relaxation, 0.29 eV is the correction for the cell's size, mostly for the ions' polarisation beyond it. The motion and its forces are only those within the cell. By the forces that set off that motion, the phonons' mean energy is 39 meV, and so the Huang–Rhys factor is 29. That makes the band 0.50 eV wide at half its height in the cold, and 0.62 eV at 300 K. The two states' parabolas cross 0.62 eV up, which is the classical barrier to capture without light. Any error in HSE06's gap passes into these energies. This capture is at the level (+1/0), 2.83 eV above the valence-band top and 0.93 eV below the conduction-band bottom. That isn't among the levels above, since the state at a charge of +1 misses being stable by 0.08 eV where it comes nearest. In that state, with one unpaired electron and 59% of the atoms' spin on one Bi, it has 4 O at 1.49 to 1.58 Å, where Bi had 5 O at 2.12 to 2.57 Å (of which 1 O is now 3.27 Å away), and lies 0.7 Å off the site, and one O atom has moved 2.2 Å towards the defect's site.", "In such a compound of Bi and Ta, HSE06's gap may be too wide as well as too narrow, and the levels' depths err with it."], "on DD-RSH-CAM": ["Our DFT code then relaxed the perfect cell and four of the defect's structures in DD-RSH-CAM, on the same lattice. The perfect cell's atoms moved by up to 0.13 Å, which gained 1.06 eV, and the defect's structures were given the same moves beforehand. The valence-band top and the gap of 4.43 eV are DD-RSH-CAM's by our DFT code for the crystal's own cell, whose atoms were relaxed likewise, but on a k-mesh and with its symmetry kept. That narrowed the gap by 0.03 eV. DD-RSH-CAM's share of exact exchange falls from 100% at short range to 19% at long range, which is the inverse of the crystal's electronic permittivity, and is half way between at 0.3 Å. Where a band edge is made of d levels whose shell isn't full, DD-RSH-CAM's gap can be far too wide: by 1 to 3 eV in the monoxides from MnO to NiO (Liu et al., 2020, J. Phys.: Condens. Matter 32, 015502). In our tests it is 0.7 eV too wide in TiO₂, whose shell is empty, and in LiCoO₂, whose cobalt has no moment, it is 6.5 eV where HSE06 gives 4.2.", "At each structure's end our DFT code searched for a lower electronic state, with the net spin free. The atoms were held in that search, so it can miss a state that is lower only once they have moved. For the states that count it found none more than 0.03 eV lower.", "With r²SCAN, VASP also relaxed the states that are stable or nearly so in a larger supercell, of 252 atoms whose images lie 15.1 Å apart, and corrected them likewise. That changed their energies by −0.02 eV at +2, +0.01 eV at +1 and +0.03 eV at 0. DD-RSH-CAM wasn't run in that cell, and its energies at those charges are given the same changes. Any other charge takes the change of the nearest one that was repeated without a trapped carrier. Where its own hole is spread and not trapped, that state takes the change of the one without it.", "As the Fermi level rises through the gap, the defect's charge goes from +2 to 0. (+2/0) lies 3.37 eV above the valence-band top and 1.06 eV below the conduction-band bottom. It takes more than one electron at once, but there the charge +1 lies 0.08 eV higher, so near that a negative U isn't shown. No negative state was found to be stable in the gap.", "Counting from the valence-band top, the study from r²SCAN's energies, in HSE06's gap of 3.8 eV, has (+2/0) at 2.84 eV. That puts (+2/0) 0.92 eV below HSE06's conduction-band bottom.", "At a charge of 0, it has 4 O at 1.48 to 1.56 Å, where Bi had 4 O at 2.09 to 2.32 Å, and lies 0.7 Å off the site, and one O atom has moved 2.2 Å towards the defect's site. At a charge of +2, it has 4 O at 1.52 to 1.55 Å, where Bi had 4 O at 2.09 to 2.32 Å, and lies 0.7 Å off the site, and one O atom has moved 1.4 Å towards the defect's site.", "The defect's own relaxation in DD-RSH-CAM gained 0.66 eV at +2, 0.85 eV at +1 and 0.87 eV at 0.", "The following capture's numbers are only for information, and aren't settled, since one of its two states isn't counted as stable. At a charge of 0 the defect can capture a hole from the valence-band top, which frees 3.29 eV. The atoms then move, by 9.7 amu^½ Å in mass-weighted distance, and give 1.17 eV to phonons, so the emission peaks at 2.12 eV. Of that relaxation, 0.30 eV is the correction for the cell's size, mostly for the ions' polarisation beyond it. The motion and its forces are only those within the cell. By the forces that set off that motion, the phonons' mean energy is 42 meV, and so the Huang–Rhys factor is 28. That makes the band 0.52 eV wide at half its height in the cold, and 0.64 eV at 300 K. The two states' parabolas cross 0.96 eV up, which is the classical barrier to capture without light. Any error in DD-RSH-CAM's gap passes into these energies. This capture is at the level (+1/0), 3.29 eV above the valence-band top and 1.14 eV below the conduction-band bottom. That isn't among the levels above, since the state at a charge of +1 misses being stable by 0.08 eV where it comes nearest. In that state, with one unpaired electron and 59% of the atoms' spin on one Bi, it has 4 O at 1.48 to 1.56 Å, where Bi had 4 O at 2.09 to 2.32 Å, and lies 0.7 Å off the site, and one O atom has moved 2.1 Å towards the defect's site."]}, "run_times": ["HSE06 single point, with a search for lower states, in our DFT code, 2 runs (112 atoms): 852 to 1,449 s each on 8 vCPUs (AMD EPYC, Intel Xeon).", "HSE06 relaxation, with a search for lower states, in our DFT code, 5 runs (112 atoms): 1,200 to 5,586 s each on 8 vCPUs (AMD EPYC, Intel Xeon).", "HSE06 band edges of the host in our DFT code (28 atoms): 61 s on 16 vCPUs (AMD EPYC).", "HSE06 relaxation of the host's own cell in our DFT code (28 atoms): 318 s on 8 vCPUs (AMD EPYC).", "HSE06 band edges of the host in our DFT code (28 atoms): 111 s on 8 vCPUs (AMD EPYC).", "DD-RSH-CAM single point, with a search for lower states, in our DFT code, 2 runs (112 atoms): 1,713 to 4,058 s each on 8 vCPUs (AMD EPYC, Intel Xeon).", "DD-RSH-CAM relaxation, with a search for lower states, in our DFT code, 5 runs (112 atoms): 2,359 to 20,740 s each on 8 vCPUs (AMD EPYC, Intel Xeon).", "DD-RSH-CAM band edges of the host in our DFT code (28 atoms): 129 s on 16 vCPUs (AMD EPYC).", "DD-RSH-CAM relaxation of the host's own cell in our DFT code (28 atoms): 524 s on 8 vCPUs (AMD EPYC).", "DD-RSH-CAM band edges of the host in our DFT code (28 atoms): 783 s on 8 vCPUs (Intel Xeon).", "HSE06 single point of a reference in our DFT code, 2 runs (2 to 4 atoms): 20 to 30 s each on 8 vCPUs (AMD EPYC).", "r²SCAN single point, with a search for lower states, in our DFT code, 3 runs (112 atoms): 195 to 519 s each on 8 vCPUs (AMD EPYC, Intel Xeon).", "r²SCAN single point of a reference in our DFT code, 2 runs (2 to 4 atoms): 3 to 5 s each on 8 vCPUs (AMD EPYC)."]}